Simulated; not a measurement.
{"formula": "CaIr2Ga9", "space_group": "P6/mmm", "property": "Mössbauer parameters", "of": {"nucleus": "193Ir"}, "method": {"name": "r²SCAN", "program": "dft", "known_error": "These runs use's own PAW data, which differ from the ground state's."}, "notes": ["Spin–orbit coupling is left out, which can move the gradients at and beside Ir. In our tests it moved some heavy elements' by next to nothing, and Bi's in Bi₂Se₃ by over half.", "The line was fitted to shifts from −2.26 to +0.26 mm/s, so one outside that range may be further off."], "structure": {"cell": {"a": 8.129, "c": 3.835}, "sites": [["Ca", "1a", 0, 0, 0], ["Ir", "2c", "1/3", "2/3", 0], ["Ga", "3f", 0.5, 0, 0], ["Ga", "6m", 0.1997, 0.3994, 0.5]], "relaxed_in": "r²SCAN", "starting_structure": "a calculated one from the Alexandria database"}, "values": {"sites": {"Ir": {"isomer_shift_mm_per_s": 0.29, "quadrupole_splitting_mm_per_s": 0.71, "Vzz_1e21_V_per_m2": 4.61, "asymmetry": 0, "Vzz_axis": "along c"}}}, "ground_state": {"method": "r²SCAN", "program": "dft", "energy_above_hull_meV_per_atom": 53, "magnetic_order": "none"}, "notes_on_the_results": {"notes": ["The parameters are for atoms at rest. Velocities are for the γ ray of 73 keV. The splitting has the sign of eQVzz, for the ground level's tabulated quadrupole moment Q of +751 mb (Stone, IAEA, INDC(NDS)-0833, 2021).", "At Ir, a coarser mesh of k-points changes the quadrupole splitting by 0.06 mm/s.", "By Löwdin's projections in the DFT code, Ir's d orbitals hold 8.08 electrons, and dxy + dx²−y² − (dxz + dyz)/2 − dz² is −0.16, with z along the axis of Vzz. These counts move charge from anions to cations, so they compare only between sites with like neighbours, and to about 0.03 electron. A positive imbalance makes Vzz more positive, but uneven p orbitals, which aren't counted, often outweigh it.", "The isomer shift is against Ir metal, from the density at the nucleus by a straight line that is fitted to the measured shifts of 7 sites. So few sites make the known error itself unsure, and five of them are complex ions, which we calculated in salts of our own choice."]}, "run_times": {"this_property": ["r²SCAN single point with electric field gradients (12 atoms, 1,088 k-points): 43 s on 4 vCPUs (Intel Xeon).", "r²SCAN single point with electric field gradients on a coarser k-mesh as a check (12 atoms, 468 k-points): 13 s on 4 vCPUs (Intel Xeon).", "r²SCAN single point (12 atoms, 468 k-points): 45 s on 4 vCPUs (Intel Xeon).", "Together these used 6.7 vCPU-minutes."]}}